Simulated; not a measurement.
{"formula": "V3WIr4", "space_group": "Pmmm", "property": "magnetic ground state among collinear orders", "method": {"name": "r²SCAN", "program": "dft", "known_error": "On metals of V to Ni other than oxides and halides in our tests, it told rightly whether a magnet has a net moment or is an antiferromagnet in 82 of 96, made strong magnets' net moments 14% too large on average, and gave moments to 13 of 22 that have no magnetic order. Its competing phases and elements may have used any of our builds. Put on one zero, their energies agreed within 0.13 meV per atom in nine of ten, but about one magnetic run in fifty ended in another state."}, "notes": ["The moments are spins alone, and a site's is that within a sphere whose radius is about 0.4 of its atom's shortest bond.", "A label such as V1 counts that element's sites, in the structure's order.", "The values with spin–orbit coupling rest on a further run, with no atom moved and the spins started along c. All the others leave it out.", "Plain r²SCAN's moments in the antiferromagnetic metals that we tested were about right where the measured ones are large, but 1 to 2 μB too high where those are about 2 μB or less. Plain r²SCAN also gives moments, small or large, to many metals that have no magnetic order."], "caution": "Some of these results are doubtful; see the notes after them.", "values": {"magnetic_order": "antiferromagnetic", "kind_of_order_is_decided_in_this_method": true, "net_moment_μB_per_formula_unit": 0.0, "site_moments_μB": {"V1": [0.59, -0.59], "V2": [0.27, -0.27]}, "with_spin_orbit": {"sizes_of_spin_moments_μB": {"V": {"from": 0.28, "to": 0.59}}}, "without_it_on_the_same_k_points": {"sizes_of_spin_moments_μB": {"V": {"from": 0.3, "to": 0.61}}}, "list_of_orders": [{"order": "the ground state's order (spins opposed in all of the V1–V2 pairs at 2.74 Å, none of the V1–V1 pairs at 3.73 Å and none at 3.88 Å)", "energy_meV_per_magnetic_atom": -5.8}, {"order": "spins opposed in all of the V1–V2 pairs at 2.74 Å, all of the V1–V1 pairs at 3.73 Å and none at 3.88 Å", "energy_meV_per_magnetic_atom": -2.5}, {"order": "spins opposed in all of the V1–V1 pairs at 3.73 Å and all at 3.88 Å (0.6 μB on only 1/3 of the V)", "energy_meV_per_magnetic_atom": -2.3}, {"order": "parallel spins (0.4 μB on only 1/3 of the V)", "energy_meV_per_magnetic_atom": 0}]}, "structure": {"cell": {"a": 3.73, "b": 3.886, "c": 7.732}, "sites": [["V", "1a", 0, 0, 0], ["V", "2r", 0, 0.5, 0.2489], ["W", "1c", 0, 0, 0.5], ["Ir", "1f", 0.5, 0.5, 0], ["Ir", "1h", 0.5, 0.5, 0.5], ["Ir", "2s", 0.5, 0, 0.2477]], "relaxed_in": "r²SCAN", "starting_structure": "a calculated one from the Alexandria database"}, "ground_state": {"method": "r²SCAN", "program": "dft", "energy_above_hull_meV_per_atom": 50}, "notes_on_the_results": {"notes": ["By their coarse meshes of k-points, the list's energies can be several meV off.", "Spins are parallel out to 7.46 Å, and opposed in all of the V1–V1 pairs at 7.73 Å and in none at 7.77 Å. That leaves out the V atoms with smaller moments. The spins form alternating (001) layers, 7.7 Å apart. DFT often gives a metal weak moments that the real one lacks, so this one's may not be real.", "This is the lowest state found from nine collinear starts. The list's distances and energies, per magnetic atom, are from rougher runs with fewer k-points, on the structure relaxed from parallel spins. With the two compared states relaxed and with the full k-points, this state lies 6.8 meV per magnetic atom below parallel spins. The list leaves out further states, from −2.3 up. The atoms that count as magnetic here are 1/3 of the V."]}}